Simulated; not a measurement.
{"formula": "Mg2GeO4", "space_group": "Pnma", "property": "point defect", "of": {"defect": "Al on Mg's site", "site": ["Mg", "4c", 0.2243, 0.25, 0.4928]}, "method": {"name": "HSE06 supercell at one k-point, with the atoms held where r²SCAN left them after a search in PBEsol, and corrected for its size", "program": "VASP 6.6.1, with our DFT code for the band gap and the permittivities, and pydefect 0.10.1 for the correction", "known_error": "Twenty donors' levels were 0.13 eV from measured ones on average, but the eight deeper than 0.1 eV were 0.3 off and the worst 1.2."}, "notes": ["Only the nearest neighbours are listed, so longer bonds may be left out.", "The remaining notes are on the crystal's structure and ground state.", "A real form can lie above another if it is made at high pressure or temperature. DFT can also misrank two forms, as r²SCAN puts rutile above anatase, and hcp Co above bcc.", "The gap in r²SCAN is typically 20 to 30% too narrow, by our tests."], "caution": "Some of these results are doubtful; see the notes after them.", "structure": {"cell": {"a": 10.292, "b": 6.023, "c": 4.913}, "sites": [["Mg", "4a", 0, 0, 0], ["Mg", "4c", 0.2243, 0.25, 0.4928], ["Ge", "4c", 0.4053, 0.25, 0.9356], ["O", "4c", 0.06, 0.25, 0.7292], ["O", "4c", 0.4082, 0.25, 0.2883], ["O", "8d", 0.1647, 0.521, 0.2661]], "relaxed_in": "r²SCAN", "starting_structure": "a calculated one from the Materials Project"}, "values": {"host_band_gap_eV": 5.47, "stable_charges": null, "transition_levels": [{"charges": "+1/-1", "above_valence_band_eV": null, "below_conduction_band_eV": null}]}, "ground_state": {"method": "r²SCAN", "program": "our DFT code", "energy_above_hull_meV_per_atom": 18, "magnetic_order": "none"}, "notes_on_the_results": {"notes": ["Charges from +1 to −1 were calculated, in a supercell of 112 atoms whose images lie 11.5 Å apart. There, at one mean-value k-point, away from Γ, VASP relaxed ten defect structures with PBEsol, and then, with r²SCAN, the best at each charge that the defect held. A relaxation stops, often at its first step in the second functional, once it is predicted to gain under 4 meV more in the first or 8 meV in the second, and that gain is counted. One that runs out of steps may have up to 50 meV left. The size correction (after Kumagai and Oba) uses a static permittivity of 7.4 to 7.7 by axis. Of two sites it is on the one that is lowest at a charge of +1, by 0.02 eV in PBEsol. Its other charges were started only there, and on another site its levels may differ.", "VASP then ran HSE06 on three of the defect's structures and on the perfect cell, with the atoms held. Those are the states that were stable in r²SCAN or might become so, and the hybrid hasn't tested any other charge. The valence-band top is the perfect cell's highest level, moved by r²SCAN's step from its k-point to the true top, and the gap of 5.5 eV is HSE06's by our DFT code.", "As the Fermi level rises through the gap, the defect's charge seems to go from +1 to −1. (+1/−1) isn't settled: at a charge of 0, the study in r²SCAN, with self-interaction taken out, traps its electron, and the hybrid binds it less than that study does, and by under 0.6 eV if at all, on a structure from that study. Whatever that state's energy, the charges +1 and −1 cross 5.26 eV above the valence-band top and 0.21 eV below the conduction-band bottom, so the donor level is at least that deep. The charge of −1 may not be stable at all, since the state at a charge of 0 may lie lower.", "Counting from the valence-band top, the study from r²SCAN's energies, in the same gap, has (+1/0) at 4.83 eV. That study's energy at a charge of 0 isn't plain r²SCAN's, whose self-interaction tends to spread a carrier. The trapped electron's energy is taken from its orbital, as calculated in the same structure without that carrier. Not all of that study's levels are settled.", "At a charge of +1, it has 6 O at 1.92 to 2.06 Å, where Mg had 6 O at 2.05 to 2.24 Å. At a charge of −1, it has 6 O at 1.90 to 2.03 Å, where Mg had 6 O at 2.05 to 2.24 Å, and one O atom has moved 1.1 Å off its site.", "With self-interaction taken out, the study in r²SCAN traps an electron 0.65 eV from the conduction-band bottom, at a charge of 0. Methods can differ by half an eV or more on such a carrier, even on one structure.", "At a charge of −1 the extra electrons spread widely from each of the search's usual starting structures that settled in PBEsol, whose conduction band lies too low. So four distorted starting structures were relaxed again at a k-point where that band lies 0.85 eV higher. The lowest structure that kept those electrons localised was relaxed in r²SCAN at the usual k-point, and kept them there too.", "These further numbers aren't settled. A state at a charge of 0 isn't counted, since a carrier is bound less than in r²SCAN with its self-interaction taken out. If it is counted, then by HSE06's own states, at +1, 0 and −1, (+1/0) lies 0.12 eV inside the conduction band.", "No starting structure put a second electron into the first one's distortion, so a state with two may lie lower than any here, which would deepen its level or add one.", "HSE06 often makes so wide a gap too narrow, by a few tenths of an eV or, in the widest, by over 2 eV, so levels may lie further from one edge or both than is given, and one just inside the true gap may be missed.", "The remaining notes are on the crystal's structure and ground state.", "The crystal lies 18 meV per atom above another structure of this formula, a measured one (COD 9010486) in space group Fd-3m."]}, "run_times": {"this_property": ["Our DFT code, r²SCAN single point (28 atoms, 36 k-points): 12 s on 4 vCPUs (AMD EPYC).", "Our DFT code, HSE06 single point (28 atoms, 16 k-points): 42 s on 16 vCPUs (AMD EPYC).", "Our DFT code, r²SCAN single point with band energies (28 atoms, 64 k-points, bands at 4 k-points): 22 s on 4 vCPUs (AMD EPYC).", "Our DFT code, r²SCAN DFPT Γ-point phonons, permittivity and Born charges with their ground state (28 atoms, 36 k-points, further k-points of its own for the field's response): 74 s on 16 vCPUs (AMD EPYC).", "pydefect, finite-size charge corrections, 18 runs: 2 to 4 s each on 4 vCPUs (AMD EPYC), summing to 47 s.", "Its runs, timed or not, include those on the perfect crystal, and the semilocal search for the defect's structures."]}}